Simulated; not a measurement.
{"material": "amorphous Si₈₅Sr₁₅ oxide", "nominal_atomic_percent": {"O": 64.91, "Si": 29.82, "Sr": 5.26}, "how_its_cells_were_made": "The learned potential PET-MAD-S 1.6 cooled 6 melts of about 101 atoms (starting temperature 4200 to 4400 K) at 91 to 96 K/ps, with its pressure corrected to DFT's, to 45% of their starting temperature, and then to 300 K in a few ps. VASP, in r²SCAN+rVV10 without spin, then relaxed each glass's atoms and volume at 0 K. Springs kept the hot anions from pairing. So fast a quench leaves more disorder than a real glass has, and the composition may really crystallise or unmix.", "cells": 6, "density": {"method": "The volume that VASP's r²SCAN+rVV10 gave after the learned potential's quench.", "known_error": "It was 4% from the measured density (root mean square) in 45 oxide glasses and dense films.", "g_per_cm3": 2.67}, "thermal_conductivity": {"method": "Calculated by the harmonic theory of Allen and Feldman, in r²SCAN+rVV10 without spin, by our plane-wave PAW DFT code. That relaxed each cell's atoms again at its volume, to 0.003 eV/Å, and found its force constants by perturbation theory, at 500 eV and Γ. They were interpolated to 4×4×4 wavevectors, with the long-ranged forces of the Born charges. A mode's diffusivity sums its couplings to the others by the heat flux, and we gave that sum's delta function a Gaussian's standard deviation of 1.4 to 1.5 meV, which is four spacings of the lower half of the modes. The modes have Bose–Einstein statistics, and the structure is frozen at every temperature. Anharmonicity, the long free paths of sound waves, any electrons' heat and a film's interfaces are left out.", "known_error": "It usually reads low, and it failed its check on films. For about 55 bulk oxide glasses at room temperature, it gave a median 0.8 of the measured value, and 0.65 to 1.1 for eight in ten. About a quarter of those were measured as diffusivities, which we multiplied by our own heat capacities. For 19 oxide and nitride films the median was 0.8 too, but that range was 0.5 to 1.6, and it predicted the changes between one laboratory's films no better than assuming none. In–Zn and In–Ga–Zn oxides read 0.45 to 0.75, and no oxide of Hf or Zr could be checked. Other temperatures are nearly unchecked, and the cold values can be much lower still, as Si₃N₄'s was at 100 K.", "numerical_tests": "In tests on three to fourteen oxide cells each, other k-points, a higher cutoff or HSE06 moved the value at 300 K by under 2%. Twice the atoms moved Al₂O₃'s by 2%, and SiO₂'s by −1 ± 8%. VASP's force constants, with our own sum, agreed within 3% in two cells.", "at_300_k_w_per_m_k": 0.793, "its_standard_error_over_the_cells": 0.02, "by_cell_at_300_k_w_per_m_k": {"1": 0.837, "2": 0.764, "3": 0.807, "4": 0.845, "5": 0.735, "6": 0.768}, "thermal_diffusivity_at_300_k_mm2_per_s": 0.452, "by_temperature_w_per_m_k": {"100 K": 0.405, "150 K": 0.553, "200 K": 0.657, "250 K": 0.734, "300 K": 0.793, "400 K": 0.874, "500 K": 0.926, "600 K": 0.961}}, "minimum_thermal_conductivity": {"method": "Cahill and Pohl's formula, for comparison, with the speeds of sound from Voigt's averages of VASP's r²SCAN+rVV10 elastic constants. For those a learned potential proposed how the ions follow a strain.", "known_error": "For about 75 oxides and nitrides, the value at 300 K was a median 1.0 times the measured one, and 0.7 to 1.6 for eight in ten. Such cells' Young's moduli average about a fifth under the measured ones, so the speeds are probably a tenth low.", "longitudinal_and_transverse_speeds_km_per_s": [5.31, 3.08], "at_300_k_w_per_m_k": 0.95, "at_high_temperature_w_per_m_k": 1.1}, "thermodynamics": {"method": "Our harmonic sums over the same r²SCAN+rVV10 modes of our DFT code, at constant volume.", "known_error": "They weren't checked against measurements. They leave out anharmonicity, expansion, the glass transition and the configurational entropy.", "heat_capacity_j_per_g_k": {"100 K": 0.256, "150 K": 0.386, "200 K": 0.494, "250 K": 0.583, "300 K": 0.658, "400 K": 0.772, "500 K": 0.849, "600 K": 0.902}, "vibrational_entropy_at_300_k_j_per_k_and_mole_of_atoms": 15.7, "zero_point_energy_mev_per_atom": 98.5}, "vibrations": {"method": "Our sums over the same harmonic r²SCAN+rVV10 modes and Allen–Feldman diffusivities of our DFT code, with the cells pooled. A participation ratio is 1 where all atoms share a mode's energy equally.", "known_error": "They weren't checked against measurements. In four cells of various glasses, VASP's wavenumbers agreed within about 5 cm⁻¹ (root mean square). So small a cell describes the lowest band poorly, and overstates a localised mode's participation ratio.", "columns": ["per cent of the modes", "their mean diffusivity in mm²/s", "per cent of the conductivity at 300 K", "their mean participation ratio at Γ", "per cent of the infrared intensity at Γ, by the Born charges of every cell"], "by_wavenumber_per_cm": {"0 to 100": [8.1, 0.739, 21.3, 0.26, 0.5], "100 to 200": [13.1, 0.591, 26.6, 0.4, 1.3], "200 to 300": [11.5, 0.48, 17.6, 0.47, 1.5], "300 to 400": [12.7, 0.404, 14.6, 0.47, 4.1], "400 to 500": [12.5, 0.314, 9.7, 0.45, 11.3], "500 to 600": [4.9, 0.244, 2.5, 0.38, 2.5], "600 to 700": [4.6, 0.305, 2.4, 0.34, 2.7], "700 to 800": [6.4, 0.272, 2.3, 0.29, 5.0], "800 to 900": [5.1, 0.141, 0.8, 0.2, 5.5], "900 to 1000": [3.8, 0.068, 0.2, 0.09, 14.9], "1000 to 1100": [9.3, 0.184, 1.0, 0.23, 37.2], "1100 to 1200": [6.6, 0.269, 0.8, 0.2, 10.6], "1200 to 1300": [1.5, 0.208, 0.1, 0.07, 3.0]}}, "dielectric_response": {"method": "Perturbation theory in r²SCAN+rVV10 by our DFT code, on a shifted 2×2×2 mesh, with the ions' part from the harmonic modes at Γ. One soft mode can dominate that part in a cell, so these are medians over every cell.", "known_error": "These weren't themselves checked against measurements. In 356 oxide cells both constants were a median 2% above those of a method in VASP, whose static constant erred by about 25% against measured oxides. That one was 1.6 to 1.8 times too high for five of nine films with much La or Zr, and only 0.4 to 0.6 of the four highest measured constants, those of Nb₂O₅, SrTa₂O₆, LaLuO₃ and a bismuth borate.", "electronic_dielectric_constant": 2.33, "static_dielectric_constant": 5.51, "mean_born_charges_e": {"O": -1.65, "Si": 3.18, "Sr": 2.41}}, "run_times": ["r²SCAN+rVV10 relaxation, perturbation theory with a field and Allen–Feldman sums in our DFT code, 6 runs (100 to 102 atoms): 411 to 478 s each on 16 vCPUs (AMD EPYC)."]}